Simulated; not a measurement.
{"material": "amorphous SiO₂/largely crystalline HfO₂ with an oxide layer of 50% La and 50% Zr", "family": "dipole layers between amorphous silica and largely crystalline hafnia", "design": {"dopant": "Zr", "codopant": "La", "share": 50}, "added_cations_1e14_per_cm2": {"La": 3.63, "Zr": 3.63}, "method": "Learned potentials made this structure. NEP89 quenched the two films, and PET-MAD relaxed them, and then, with every mass set to 25 u, melted the middle of the stack at 5000 K, held it at 3200 K for 4.5 ps, cooled it to 1400 K in 9 ps and then to 100 K, and relaxed it. r²SCAN at 500 eV (PAW, Γ point, dipole correction) then relaxed it for up to 12 steps, towards 0.12 eV/Å. Atoms tagged 0 stayed where the potentials put them, and those tagged 2 moved as one body. The undoped stacks' and crystalline oxides' values were calculated beforehand in the DFT code, with the same PAW files. A threshold shift is the vacuum step of a blank, which is the same stack with a layer of HfO₂, less this stack's.", "check_against_measurements": "This method missed its check: for six elements, differences between mean shifts were 0.32 V off, where 0.25 was allowed and predicting no change gives 0.44. That supports a large change's direction, and not its size. The other quantities are unchecked. No measured shift was compared for Zr.", "limits": "There is no silicon channel, gate metal or fixed charge, and the layer was put at the interface by hand. The potentials have no explicit long-range electrostatics. PET-MAD's energies favour large dipoles more than r²SCAN's do, so it probably exaggerates differences between layers. The slab's free faces can set its gap. The melt's height is fixed by an assumed volume for each oxide, which the added thickness mostly repeats.", "note": "This is one small glass. Its step scatters from glass to glass by 0.6 to 1.2 V, depending on the layer, so only the mean of many is a prediction. A state's shares are as the DFT code divides it among the atoms, and another division would give other shares.", "zero_of_the_shifts": "The blank only adds HfO₂ to HfO₂, which should shift nothing, yet its vacuum step lies 0.26 ± 0.05 V from that of the stack with no layer, for an unknown cause. So the zero of these shifts is unsure by about that much, and those from the blank were mostly more negative than the measured ones.", "threshold_shift_of_all_cells_V": {"mean": -0.437, "standard_error": 0.067, "cells": 128, "mean_from_the_stack_with_no_layer": -0.173}, "r2SCAN": {"vacuum_step_hafnia_less_silica_eV": -1.703, "slab_gap_eV": 3.8, "highest_filled_state_shares": {"O": 0.93, "Si": 0.04, "Hf": 0.0, "La": 0.03, "Zr": 0.0}, "lowest_empty_state_shares": {"O": 0.41, "Si": 0.0, "Hf": 0.57, "La": 0.02, "Zr": 0.0}, "threshold_shift_V": -0.138, "largest_force_left_eV_per_angstrom": 0.106, "dopants": {"La": {"effective_coordination_number": 5.3, "oxygen_bond_angstrom": 2.436, "share_of_its_oxygens_on_Si": 0.3, "share_of_its_oxygens_on_Hf": 0.78}, "Zr": {"effective_coordination_number": 5.06, "oxygen_bond_angstrom": 2.051, "share_of_its_oxygens_on_Si": 0.41, "share_of_its_oxygens_on_Hf": 0.53}}, "Si_O_Si_bridges": 40, "oxygens_on_one_Si": 16, "O_O_bonds": 0}, "structure_from_the_learned_potentials": {"cell_angstrom": [10.5, 10.5, 30.0], "elements": "O Si O Si O O Si Si O Si O Si O O O O Si O O O O Si Si O O O Si O O O O O Si O O O O Si O O O O Si O O Si Si Si O O O Si O O Si O O O O O O Si Si O O O O O Si Si Si Si O Hf O O Hf O O O Hf Hf O O O Hf O Hf O Hf O O Hf O O O O Hf O O O O O Hf Hf O O Hf Hf O O Hf Hf O Hf O O Hf O O O O O O O O Hf O Hf O Hf O O O O O O Hf O O O Hf Hf Hf La O La La Zr O O O O O O O O Zr Zr O Zr La O O O O", "tags": "0011100001111100010101111001100101010111011010111111001101100000000000111122222221121211112122221211111121212222222221211112222111221212111121111111111111111111111111", "positions_angstrom": [[10.264, 2.8, 5.631], [2.263, 7.018, 7.176], [1.129, 2.919, 11.23], [10.352, 1.881, 11.304], [3.989, 7.283, 10.845], [3.798, 2.827, 8.42], [10.419, 5.594, 7.671], [8.931, 3.667, 6.14], [3.517, 6.931, 6.172], [5.386, 6.649, 11.338], [6.034, 2.033, 9.76], [4.344, 2.45, 9.889], [10.487, 4.298, 15.21], [6.226, 10.23, 11.136], [2.628, 7.058, 8.756], [5.298, 7.05, 7.996], [6.586, 6.3, 8.588], [9.366, 1.845, 12.573], [7.691, 7.498, 8.654], [8.916, 6.72, 10.872], [1.378, 5.684, 6.992], [3.33, 8.798, 13.977], [6.026, 9.358, 12.502], [9.262, 2.37, 10.12], [0.474, 0.401, 11.044], [4.754, 1.205, 6.479], [3.985, 2.627, 6.816], [7.143, 9.852, 13.536], [3.102, 7.299, 13.468], [5.816, 10.239, 8.45], [1.142, 0.468, 6.261], [6.254, 7.834, 12.0], [9.658, 3.0, 8.701], [4.544, 9.525, 13.166], [2.437, 2.69, 6.268], [3.781, 8.628, 15.559], [10.167, 6.987, 8.448], [8.836, 5.375, 17.579], [4.323, 3.481, 11.057], [9.894, 6.848, 13.431], [7.506, 3.908, 5.354], [1.519, 8.38, 10.753], [5.57, 0.444, 9.879], [3.308, 9.922, 7.571], [6.733, 2.263, 13.574], [5.055, 7.336, 6.409], [0.559, 9.567, 10.144], [9.073, 7.556, 9.523], [6.2, 5.859, 10.119], [9.829, 0.079, 18.48], [9.527, 9.033, 9.961], [1.203, 4.496, 11.701], [1.452, 8.335, 6.667], [1.031, 9.946, 8.668], [2.46, 7.101, 10.341], [3.993, 0.84, 10.131], [5.306, 8.948, 6.185], [1.839, 5.664, 10.769], [7.772, 5.265, 12.765], [5.923, 6.235, 5.544], [10.247, 4.506, 8.853], [1.723, 9.815, 7.246], [6.281, 4.722, 6.115], [6.855, 5.044, 7.604], [4.933, 3.802, 6.187], [8.547, 2.899, 7.523], [9.44, 5.187, 6.45], [0.447, 2.175, 8.116], [0.943, 2.064, 6.546], [4.836, 10.209, 7.144], [1.046, 0.177, 14.764], [9.122, 5.959, 12.307], [1.397, 1.655, 14.218], [9.148, 6.971, 20.46], [0.626, 6.396, 24.583], [0.621, 8.838, 24.645], [9.376, 2.45, 24.222], [2.372, 6.445, 22.624], [4.122, 6.395, 24.581], [2.373, 1.198, 22.64], [2.372, 7.691, 24.213], [8.258, 0.926, 13.978], [1.439, 0.149, 16.376], [9.373, 9.17, 22.831], [4.238, 5.136, 20.906], [5.875, 2.45, 24.222], [4.042, 10.452, 20.991], [6.024, 6.258, 20.475], [9.796, 4.299, 18.333], [2.269, 1.096, 20.571], [5.87, 6.449, 22.624], [4.748, 7.803, 20.411], [0.625, 5.033, 23.106], [2.373, 3.916, 22.825], [7.624, 8.838, 24.646], [0.624, 3.595, 24.641], [5.128, 5.752, 15.551], [9.373, 7.694, 24.215], [7.648, 10.386, 20.99], [8.187, 6.367, 18.715], [3.157, 2.526, 19.514], [4.844, 7.604, 17.594], [9.947, 0.009, 14.732], [9.588, 3.796, 20.321], [4.123, 10.284, 23.122], [0.675, 10.324, 21.035], [9.376, 6.446, 22.628], [0.858, 9.277, 17.904], [7.625, 10.286, 23.125], [5.875, 3.92, 22.827], [7.625, 1.153, 24.599], [2.374, 2.448, 24.223], [0.623, 10.285, 23.123], [9.377, 3.916, 22.823], [7.627, 5.032, 23.104], [0.627, 1.151, 24.599], [4.122, 8.836, 24.643], [9.388, 0.677, 20.36], [4.125, 1.15, 24.598], [2.284, 5.673, 15.531], [2.12, 0.295, 18.746], [4.456, 3.155, 17.461], [8.538, 2.278, 19.523], [5.875, 9.174, 22.835], [7.627, 3.595, 24.637], [5.874, 1.202, 22.64], [5.873, 7.692, 24.213], [0.259, 5.426, 20.842], [3.961, 4.321, 18.995], [5.824, 10.045, 18.573], [4.123, 5.032, 23.106], [2.372, 9.171, 22.832], [7.869, 5.101, 20.964], [9.374, 1.197, 22.642], [2.714, 5.699, 18.412], [7.622, 6.398, 24.577], [2.528, 8.354, 18.435], [3.115, 1.559, 17.469], [0.438, 2.348, 20.526], [5.67, 5.384, 18.696], [4.123, 3.593, 24.639], [2.965, 7.105, 16.872], [6.348, 6.454, 16.897], [5.818, 9.525, 20.419], [6.69, 3.569, 11.734], [6.898, 8.23, 16.208], [2.349, 7.172, 20.352], [9.768, 2.065, 17.13], [5.412, 9.406, 16.734], [7.346, 7.853, 20.65], [3.845, 3.535, 14.618], [10.137, 4.75, 11.912], [0.041, 8.003, 19.526], [5.15, 5.501, 12.442], [7.573, 4.691, 16.803], [7.975, 1.63, 15.864], [1.939, 9.617, 13.926], [3.838, 5.455, 13.941], [1.788, 3.436, 14.92], [1.993, 4.628, 13.113], [0.273, 6.289, 15.116], [5.94, 2.981, 15.672], [1.693, 2.762, 16.847], [1.107, 7.885, 16.384], [4.563, 0.761, 16.309], [9.461, 6.428, 16.562]]}, "structure_after_r2SCAN": {"cell_angstrom": [10.5, 10.5, 30.0], "elements": "O Si O Si O O Si Si O Si O Si O O O O Si O O O O Si Si O O O Si O O O O O Si O O O O Si O O O O Si O O Si Si Si O O O Si O O Si O O O O O O Si Si O O O O O Si Si Si Si O Hf O O Hf O O O Hf Hf O O O Hf O Hf O Hf O O Hf O O O O Hf O O O O O Hf Hf O O Hf Hf O O Hf Hf O Hf O O Hf O O O O O O O O Hf O Hf O Hf O O O O O O Hf O O O Hf Hf Hf La O La La Zr O O O O O O O O Zr Zr O Zr La O O O O", "tags": "0011100001111100010101111001100101010111011010111111001101100000000000111122222221121211112122221211111121212222222221211112222111221212111121111111111111111111111111", "positions_angstrom": [[10.264, 2.8, 5.631], [2.263, 7.018, 7.176], [1.139, 2.904, 11.257], [10.359, 1.871, 11.311], [3.988, 7.277, 10.862], [3.798, 2.827, 8.42], [10.419, 5.594, 7.671], [8.931, 3.667, 6.14], [3.517, 6.931, 6.172], [5.377, 6.623, 11.354], [6.011, 2.003, 9.784], [4.321, 2.43, 9.891], [10.508, 4.253, 15.226], [6.147, 10.188, 11.159], [2.628, 7.058, 8.756], [5.298, 7.05, 7.996], [6.586, 6.3, 8.588], [9.384, 1.82, 12.593], [7.691, 7.498, 8.654], [8.963, 6.726, 10.884], [1.378, 5.684, 6.992], [3.355, 8.749, 14.072], [6.027, 9.322, 12.536], [9.27, 2.371, 10.128], [0.475, 0.391, 11.046], [4.754, 1.205, 6.479], [3.985, 2.627, 6.816], [7.191, 9.824, 13.516], [3.138, 7.262, 13.528], [5.816, 10.239, 8.45], [1.142, 0.468, 6.261], [6.247, 7.796, 12.038], [9.658, 3.0, 8.701], [4.582, 9.49, 13.287], [2.437, 2.69, 6.268], [3.767, 8.553, 15.663], [10.167, 6.987, 8.448], [8.852, 5.254, 17.678], [4.29, 3.452, 11.066], [9.857, 6.811, 13.5], [7.506, 3.908, 5.354], [1.507, 8.361, 10.75], [5.536, 0.417, 9.886], [3.308, 9.922, 7.571], [6.745, 2.225, 13.625], [5.055, 7.336, 6.409], [0.557, 9.559, 10.14], [9.077, 7.557, 9.523], [6.197, 5.856, 10.123], [9.806, 0.027, 18.608], [9.521, 9.04, 9.952], [1.243, 4.476, 11.734], [1.452, 8.335, 6.667], [1.031, 9.946, 8.668], [2.461, 7.089, 10.343], [3.96, 0.823, 10.111], [5.306, 8.948, 6.185], [1.867, 5.646, 10.791], [7.778, 5.235, 12.698], [5.923, 6.235, 5.544], [10.247, 4.506, 8.853], [1.723, 9.815, 7.246], [6.281, 4.722, 6.115], [6.855, 5.044, 7.604], [4.933, 3.802, 6.187], [8.547, 2.899, 7.523], [9.44, 5.187, 6.45], [0.447, 2.175, 8.116], [0.943, 2.064, 6.546], [4.836, 10.209, 7.144], [1.054, 0.121, 14.856], [9.142, 5.946, 12.313], [1.438, 1.594, 14.318], [9.157, 6.92, 20.595], [0.612, 6.342, 24.718], [0.607, 8.783, 24.78], [9.362, 2.395, 24.357], [2.358, 6.391, 22.759], [4.107, 6.34, 24.716], [2.359, 1.143, 22.775], [2.358, 7.637, 24.348], [8.278, 0.898, 13.995], [1.391, 0.081, 16.483], [9.358, 9.116, 22.966], [4.224, 5.065, 21.03], [5.861, 2.395, 24.357], [4.029, 10.396, 21.122], [6.008, 6.184, 20.612], [9.838, 4.173, 18.396], [2.258, 1.043, 20.694], [5.855, 6.395, 22.759], [4.734, 7.731, 20.526], [0.611, 4.978, 23.241], [2.359, 3.861, 22.96], [7.61, 8.784, 24.782], [0.609, 3.54, 24.776], [5.208, 5.671, 15.569], [9.359, 7.639, 24.35], [7.64, 10.319, 21.125], [8.307, 6.241, 18.866], [3.148, 2.468, 19.62], [4.83, 7.485, 17.665], [9.955, -0.023, 14.779], [9.576, 3.747, 20.407], [4.109, 10.23, 23.258], [0.66, 10.287, 21.175], [9.362, 6.391, 22.763], [0.836, 9.213, 18.037], [7.61, 10.231, 23.26], [5.86, 3.866, 22.962], [7.61, 1.098, 24.734], [2.36, 2.393, 24.358], [0.609, 10.23, 23.258], [9.363, 3.861, 22.958], [7.612, 4.978, 23.239], [0.612, 1.096, 24.734], [4.107, 8.782, 24.778], [9.369, 0.636, 20.488], [4.11, 1.096, 24.733], [2.291, 5.639, 15.591], [2.089, 0.25, 18.866], [4.42, 3.12, 17.542], [8.49, 2.233, 19.7], [5.86, 9.12, 22.97], [7.613, 3.54, 24.772], [5.86, 1.147, 22.775], [5.858, 7.638, 24.348], [0.245, 5.384, 20.959], [3.982, 4.254, 19.1], [5.824, 9.923, 18.711], [4.109, 4.977, 23.241], [2.358, 9.116, 22.967], [7.845, 5.037, 21.114], [9.36, 1.142, 22.777], [2.738, 5.631, 18.514], [7.607, 6.343, 24.712], [2.524, 8.305, 18.537], [3.097, 1.515, 17.591], [0.418, 2.303, 20.652], [5.689, 5.337, 18.816], [4.108, 3.538, 24.774], [2.924, 7.048, 16.973], [6.353, 6.361, 16.968], [5.809, 9.45, 20.563], [6.657, 3.522, 11.764], [6.903, 8.162, 16.348], [2.348, 7.078, 20.457], [9.774, 1.951, 17.196], [5.403, 9.314, 16.87], [7.328, 7.772, 20.764], [3.863, 3.492, 14.679], [10.185, 4.756, 11.958], [0.054, 7.962, 19.67], [5.135, 5.467, 12.456], [7.554, 4.556, 16.97], [7.988, 1.566, 15.901], [1.958, 9.56, 14.032], [3.864, 5.423, 13.993], [1.815, 3.39, 14.978], [2.039, 4.579, 13.148], [0.236, 6.24, 15.184], [5.927, 2.866, 15.75], [1.691, 2.698, 16.906], [1.046, 7.802, 16.521], [4.551, 0.687, 16.47], [9.374, 6.313, 16.6]]}, "run_times": ["melt and quench of 2 cells with the learned potential PET-MAD, 64 runs (166 atoms): 2,901 to 5,282 s each on 4 vCPUs (AMD EPYC, Intel Xeon).", "r²SCAN relaxation, 128 runs (166 atoms): 140 to 1,942 s each on 16 vCPUs (AMD EPYC, Intel Xeon).", "HSE06 single point, 4 runs (166 atoms): 425 to 568 s each on 16 vCPUs (AMD EPYC)."]}